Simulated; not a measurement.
{"series": "Loss of X from TaCl3X2 as a radical, in the gas", "what_changes": "the ligand X", "about": "These values are gathered from the members' own records, and the series may have further members that aren't given here. A pair of members is compared in the methods that have both. The methods disagree on it if two put it in opposite orders, each by more than any stated margin, and it's otherwise too close to tell if one is within that margin. Signs are counted likewise. A percentage is null where the mean size is within the margin. Agreement between methods doesn't show that they're right.", "quantities": [{"quantity": "the reaction's enthalpy at 298 K, in kJ/mol", "methods_and_checks": ["Single points, in Gaussian bases, on PBE0-D3(BJ) structures, with shared vibrational and spin–orbit terms. CCSD(T) is in a triple-zeta basis, with MP2's correction to quadruple zeta. A member may never have been made. The check that follows covers only the members that are marked as within it. On 30 measured transition metals' bond enthalpies (nearly all to F, Cl or methyl, and none of them to Zr or Hf), ωB97M-V is off by a mean of 18 kJ/mol (4.8%), and passes the marks that were set beforehand."], "members": [{"member": "TaF2Cl3 (X = F)", "note": "It's within the check.", "ωB97M-V": 531.5, "PBE0-D3(BJ)": 525.8, "r²SCAN-D4": 550.9, "ωB97M(2)": 539.6, "CCSD(T)": 543.7}, {"member": "TaCl3(NH2)2 (X = NH2, amido)", "ωB97M-V": 352.5, "PBE0-D3(BJ)": 346.8, "r²SCAN-D4": 349.6, "ωB97M(2)": 364.9, "CCSD(T)": 359.1}, {"member": "TaCl3(NMe2)2 (X = NMe2, dimethylamido)", "ωB97M-V": 288.0, "PBE0-D3(BJ)": 286.0, "r²SCAN-D4": 284.2, "ωB97M(2)": 309.5, "CCSD(T)": 307.9}, {"member": "TaCl3(OH)2 (X = OH, hydroxo)", "ωB97M-V": 428.9, "PBE0-D3(BJ)": 425.6, "r²SCAN-D4": 437.9, "ωB97M(2)": 440.4, "CCSD(T)": 439.9}, {"member": "TaCl3(OiPr)2 (X = OiPr, isopropoxo)", "ωB97M-V": 406.7, "PBE0-D3(BJ)": 399.1, "r²SCAN-D4": 403.1, "ωB97M(2)": 425.6, "CCSD(T)": 430.2}], "agreement": {"margin": 4.0, "all methods": {"on_each_member's_sign": {"agree": 5, "disagree": 0}, "on_each_pair's_order": {"agree": 10, "disagree": 0}}, "PBE0-D3(BJ) against ωB97M-V": {"on_each_member's_sign": {"agree": 5, "disagree": 0}, "on_each_pair's_order": {"agree": 10, "disagree": 0}, "mean_difference": -4.86, "mean_absolute_difference_as_percent_of_the_mean_size": 1.2, "mean_absolute_difference_in_changes_between_members_as_percent_of_their_mean_size": 2.4}, "r²SCAN-D4 against ωB97M-V": {"on_each_member's_sign": {"agree": 5, "disagree": 0}, "on_each_pair's_order": {"agree": 10, "disagree": 0}, "mean_difference": 3.62, "mean_absolute_difference_as_percent_of_the_mean_size": 1.9, "mean_absolute_difference_in_changes_between_members_as_percent_of_their_mean_size": 10.5}, "ωB97M(2) against ωB97M-V": {"on_each_member's_sign": {"agree": 5, "disagree": 0}, "on_each_pair's_order": {"agree": 10, "disagree": 0}, "mean_difference": 14.5, "mean_absolute_difference_as_percent_of_the_mean_size": 3.6, "mean_absolute_difference_in_changes_between_members_as_percent_of_their_mean_size": 6.1}, "CCSD(T) against ωB97M-V": {"on_each_member's_sign": {"agree": 5, "disagree": 0}, "on_each_pair's_order": {"agree": 10, "disagree": 0}, "mean_difference": 14.6, "mean_absolute_difference_as_percent_of_the_mean_size": 3.6, "mean_absolute_difference_in_changes_between_members_as_percent_of_their_mean_size": 7.6}}}, {"quantity": "the length of the bond that breaks, in Å", "methods_and_checks": ["Relaxed in PBE0-D3(BJ), in the DFT code. On 33 measured gas-phase bond lengths, PBE0-D3(BJ) is off by a mean of 0.009 Å (0.5%), and passes the marks that were set beforehand."], "members": [{"member": "TaF2Cl3 (X = F)", "PBE0-D3(BJ)": 1.872}, {"member": "TaCl3(NH2)2 (X = NH2, amido)", "PBE0-D3(BJ)": 1.961}, {"member": "TaCl3(NMe2)2 (X = NMe2, dimethylamido)", "PBE0-D3(BJ)": 1.929}, {"member": "TaCl3(OH)2 (X = OH, hydroxo)", "PBE0-D3(BJ)": 1.871}, {"member": "TaCl3(OiPr)2 (X = OiPr, isopropoxo)", "PBE0-D3(BJ)": 1.834}]}]}